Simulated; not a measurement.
{"formula": "Na4HgBr4", "space_group": "I4/m", "property": "spin–orbit splittings at the band edges", "method": {"name": "r²SCAN with spin–orbit coupling", "program": "dft", "known_error": "In our tests on 11 semiconductors with no atom heavier than tellurium, r²SCAN's split-off energies were typically 5% under the measured ones (in Carrier and Wei, arXiv:cond-mat/0403409), while its gaps are usually too narrow, and its spin splittings have had only one test against measurement (Sakano et al., arXiv:1205.3005)."}, "notes": ["The bands, and so the gap, were made self-consistent with spin–orbit coupling, with no atom moved.", "The crystal has an inversion, which with time reversal keeps every level twofold, so no band's spins are split.", "Coordinates of k are in the reciprocal axes of the conventional cell.", "The remaining notes are on the crystal's structure and ground state.", "The gap in r²SCAN+rVV10 is typically 20 to 30% too narrow, by our tests.", "With spin–orbit coupling a gap in r²SCAN+rVV10 is usually too narrow, so it needn't be nearer the real one than the gap without."], "values": {"r²SCAN_gap_without_the_coupling_eV": 4.62, "r²SCAN_gap_with_the_coupling_eV": 4.45, "valence_top_at": "zone-boundary point k = (1, 0, 0)", "conduction_bottom_at": "zone-boundary point k = (0.5, 0.5, 0)", "valence_spin_splitting_meV": 0, "valence_spin_splitting_coefficient_α_eV_Å": 0, "conduction_spin_splitting_meV": 0, "conduction_spin_splitting_coefficient_α_eV_Å": 0}, "structure": {"cell": {"a": 9.654, "c": 5.798}, "sites": [["Na", "8h", 0.1228, 0.3343, 0], ["Hg", "2a", 0, 0, 0], ["Br", "8h", 0.1781, 0.6252, 0]], "relaxed_in": "r²SCAN+rVV10", "starting_structure": "a calculated one from the Alexandria database"}, "ground_state": {"method": "r²SCAN+rVV10", "program": "dft", "energy_above_hull_meV_per_atom": 109, "magnetic_order": "none"}, "notes_on_the_results": {"notes": ["Without the coupling, neither edge is a threefold level that lies clear of the other bands, so no split-off energy is given."]}, "run_times": {"this_property": ["r²SCAN single point, 2 runs (9 atoms): 8 s (32 k-points) and 10 s (160 k-points) on 4 vCPUs (Intel Xeon).", "r²SCAN single point with band energies, 2 runs (9 atoms, 32 k-points): 12 s (bands at 19 k-points) and 15 s (bands at 45 k-points) on 4 vCPUs (Intel Xeon).", "r²SCAN+SOC single point with band energies (9 atoms, 32 k-points, with a search for the band edges over many further k-points): 6 s on 16 vCPUs (Intel Xeon).", "Together these used 4.6 vCPU-minutes."]}}